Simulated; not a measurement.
{"formula": "Y3Mg2Au4", "space_group": "Amm2", "property": "optical response and colour of a metal", "method": {"name": "r²SCAN", "program": "dft", "known_error": "In our tests on 21 metals, its reflectance near 633 nm missed the measured one by 4 percentage points in the median, but by 19 to 28 in copper, TiN and AuAl₂, and in an earlier test by 38 in VN."}, "notes": ["The spectrum is that of independent particles, without local fields or spin–orbit coupling. The free electrons' damping isn't calculated, but taken as 0.1 eV. The transitions between bands are smeared by 0.1 eV, and their lifetimes, which would smooth peaks and dips, are left out.", "A reflectance is a flat surface's at normal incidence, and the colour is that of its mirror reflection in daylight. They and ε are means over polarisations. The film is free-standing and has that mean ε, and the sunlight is AM1.5G. The sphere is far smaller than the wavelength, and a value for a range is a mean over photon energy.", "r²SCAN puts the filled d bands of Au too high, so any transitions from them begin too low, in a true metal by some tenths of an eV.", "The lowest plasmon is taken as the first energy at which ε₁ rises through zero with an ε₂ under 2, or under 5 if that zero is sharp. The strongest peak of energy loss can lie far higher. Over 8 eV ε₁ often grazes zero, so the plasmon can be many eV wide, and another zero could have counted. Its energy hasn't been tested against measurement."], "values": {"unscreened_plasma_energy_of_free_electrons_eV": 4.07, "least_unscreened_plasma_energy_over_polarisations_eV": 3.54, "polarisation_of_plasmon_and_onset": "along a", "lowest_plasmon_eV": 11.8, "interband_onset_eV": null, "reflectance_percent": {"450 nm": 54, "550 nm": 60, "633 nm": 58, "650 nm": 57}, "permittivity_at_633_nm": {"ε1": -4.4, "ε2": 17}, "interband_ε2": {"0.5 eV": 90, "0.75 eV": 46, "1 eV": 31, "1.25 eV": 23, "1.5 eV": 17, "2 eV": 17, "3 eV": 7.0, "5 eV": 6.2}, "plasmonic_quality_−ε1/ε2_at_633_nm": 0.26, "colour_CIELAB": {"L*": 82, "a*": -4, "b*": 5, "C*": 6}, "sunlight_absorbed_by_an_opaque_piece_percent": 37, "daylight_through_a_10_nm_film_percent": 29, "width_of_hyperbolic_range_eV": 0.0, "absorption_of_a_small_sphere_in_water_um2_per_um3": {"400 to 700 nm": 26, "700 to 1350 nm": 6.1}, "mean_interband_ε2_from_800_to_2500_nm": 36}, "structure": {"cell": {"a": 3.927, "b": 13.1, "c": 7.723}, "sites": [["Y", "2a", 0, 0, 0], ["Y", "4d", 0, 0.1872, 0.3586], ["Mg", "4e", 0.5, 0.1252, 0.6992], ["Au", "2a", 0, 0, 0.5926], ["Au", "2b", 0.5, 0, 0.3046], ["Au", "4e", 0.5, 0.1763, 0.0542]], "relaxed_in": "r²SCAN", "starting_structure": "a guess, made by putting other elements into another crystal's structure, and relaxing or resizing it with learned potentials"}, "ground_state": {"method": "r²SCAN", "program": "dft", "energy_above_hull_meV_per_atom": 6, "magnetic_order": "none"}, "notes_on_the_results": {"notes": ["The free electrons' plasma energy is 4.07 eV (4.7 along a, 3.9 along b and 3.5 along c). The plasmon is given for light polarised along a, where the crystal conducts best. That polarisation's ε₁ first rises through zero at 3.68 eV, but with an ε₂ of 5.8 that is too damped to count as a plasmon. The lowest zero that is sharp, or has little loss, is the plasmon at 11.80 eV.", "Up to 8 eV, the mean ε₂ of the transitions between bands has a local peak of 6.6 at 5.3 eV. For light polarised along a, the ε₂ of the transitions between bands is already over 1 at 0.3 eV, the lowest energy that is looked at, so no onset is given. A clear window, in which it stays under 1 just above the plasmon, is looked for only where the plasmon lies under 5 eV.", "At 633 nm, depending on the polarisation, it reflects 63% along a, 56% along b and 54% along c, a contrast of 9 points.", "Between 0.5 and 5 eV, a small sphere of it in water absorbs with its most prominent peak at 3.56 eV, where its cross-section for each volume is 58 μm² per μm³ and ε is −1.3 + 4.5i for the polarisation that absorbs most. The sphere's plasmon needs ε₁ near −3.5 and a small ε₂.", "From 3.68 eV to 4.23 eV, ε₁ is negative for one polarisation and positive for another, and that is the widest of several such stretches. But to count as hyperbolic it has to be larger in size than ε₂ in both, and no such range is 0.05 eV wide. Within that stretch it comes nearest at 4.05 eV, where ε is 0.44 + 5.4i along a, 0.53 + 4.8i along b and −0.60 + 5.5i along c."]}, "run_times": {"this_property": ["r²SCAN single point with independent-particle optics (9 atoms, 324 k-points, 139 bands, k·p interpolation between the k-points): 2.4 min on 4 vCPUs (AMD EPYC)."]}}